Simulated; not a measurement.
{"formula": "YHfPd4Al2", "space_group": "P-6m2", "property": "electron–phonon coupling and superconductivity", "method": {"name": "Harmonic phonons and their coupling to the electrons by linear response in r²SCAN, without spin–orbit coupling, and then the isotropic Eliashberg equations, with an assumed μ* of 0.13, the conventional value (arXiv:cond-mat/9604124), which we take at the phonons' root mean square energy", "program": "dft", "known_error": "In our tests on 39 superconductors it gave 0.3 to 5.5 times the measured transition temperature, and typically 1.3 times, on 20 its λ was typically 1.5 times the value inferred from experiment, and a few metals that hardly superconduct, or don't, got transitions of up to 12 K."}, "notes": ["The mesh of phonons stands for a supercell 13 Å wide. The electrons' smearing of 0.4 eV, with which the phonons were calculated, can hide a weak charge-density wave. For the sums over the Fermi surface, the phonons and their coupling were interpolated onto a much denser mesh.", "A transition temperature of zero means that none was found down to 0.1 K.", "Our own script gets the gap at 0 K, which is Δ and not 2Δ, from the isotropic transition by Mitrović's fit, the coherence length from that gap, and the penetration depth from λ and the plasma energy, as means over directions for a crystal without defects."], "caution": "Some of these results are doubtful; see the notes after them.", "structure": {"cell": {"a": 4.301, "c": 8.879}, "sites": [["Y", "1a", 0, 0, 0], ["Hf", "1d", "1/3", "2/3", 0.5], ["Pd", "2g", 0, 0, 0.344], ["Pd", "2h", "1/3", "2/3", 0.1798], ["Al", "2i", "2/3", "1/3", 0.2626]], "relaxed_in": "r²SCAN", "starting_structure": "a calculated one from the Open Quantum Materials Database"}, "values": {"electron_phonon_coupling_lambda": 0.39, "lambda_by_the_element_that_moves": {"Y": 0.05, "Hf": 0.08, "Pd": 0.2, "Al": 0.07}, "three_lowest_branches_share_of_lambda_percent": 25, "most_strongly_coupled_share_of_the_zone_that_gives_half_of_lambda_percent": 45, "superconducting_temperature_K": 0.23, "superconducting_temperature_at_other_mu_star_K": {"0.10": 0.56, "0.16": 0}, "superconducting_temperature_anisotropic_K": 0.24, "superconducting_temperature_by_mcmillans_formula_K": 0.26, "superconducting_temperature_by_allen_and_dynes_formula_K": 0.27, "superconducting_gap_meV": 0.034, "london_penetration_depth_nm": 49, "coherence_length_nm": 2300, "sommerfeld_coefficient_with_phonon_enhancement_mJ_per_K2_per_mol_of_formula_units": 15, "states_of_both_spins_at_fermi_level_per_eV_per_atom": 0.56, "plasma_energy_eV": 4.7, "root_mean_square_fermi_speed_1e6_m_per_s": 0.52, "coupling_weighted_logarithmic_mean_phonon_energy_meV": 14, "coupling_weighted_root_mean_square_phonon_energy_meV": 18, "lambda_times_mean_square_phonon_energy_meV2": 130, "phonon_energy_below_which_half_of_lambda_lies_meV": 15, "highest_phonon_energy_meV": 38}, "measured": ["Measured on Pd2Hf0.5Y0.5Al (alloy, Heusler, Fm-3m): superconducting temperature 2.9 K (polycrystal, transition midpoint, resistivity)."], "ground_state": {"method": "r²SCAN", "program": "dft", "energy_above_hull_meV_per_atom": 11, "magnetic_order": "none"}, "notes_on_the_results": {"notes": ["The anisotropic transition temperature is from equations that let the gap vary over the Fermi surface, and follow the density of states away from the Fermi level. At a quarter of that temperature, the middle 90% of the states at the Fermi level have gaps of 0.029 to 0.042 meV, a spread of 37% of their mean. With a transition under 1 K, that spread is unsure, and isn't among the values.", "With an eighth of the points on the mesh for the Fermi surface, λ comes out within 1%, and the transition within 0.1 K. The full mesh's density of states is within 3% of the converged one. The phonons' own mesh wasn't refined. At q = (0.5, 0, 0) and q = (0.5, 0, 0.5) in the reciprocal axes of the cell that is given, where a distortion would double the primitive cell, the phonons are merely interpolated, so an instability there could be missed."]}, "run_times": {"this_property": ["r²SCAN single point, 2 runs (8 atoms): 7 s (81 k-points) and 27 s (864 k-points) on 4 vCPUs (Intel Xeon).", "r²SCAN relaxation (8 atoms, 405 k-points, 2 steps): 19 s on 4 vCPUs (Intel Xeon).", "r²SCAN DFPT electron–phonon coupling with its ground state, Boltzmann resistivity and Eliashberg equations (8 atoms, 486 k-points, 18-point q-mesh, 9,216-point fine k- and q-mesh): 17 min on 60 vCPUs (Intel Xeon).", "Together these used 17 vCPU-hours."]}}